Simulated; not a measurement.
{"step": "Ta(CH3O)5(NH3)* → Ta(CH3O)5* + NH3*", "face": "ε-TaN(10-11)", "about": "Part of a network of reactions for the thermal atomic layer deposition of TaN on itself. The slab was cut from the crystal at rev-vdW-DF2's lattice (a = 5.210, c = 2.913 Å), and is 9.2 Å thick, with its lowest 58% of atoms held and N outermost. In rev-vdW-DF2 it had the lowest surface energy of 12 endings with the film's own formula, of 4 low-index faces that aren't polar, each in its smallest cell. In rev-vdW-DF2's tests of this slab with Cl, CO and an adatom, a finer k-mesh than the energies' moved an energy of adsorption by up to 0.02 eV (0.7%), a wider cell (where the site was the same) by 0.006 eV (0.3%), and more held layers by 0.03 eV (1.1%), where the percentages are of those energies' mean size. Vibrations are taken on a rigid slab, so by the reduced mass the stretch of a bond to one of its N, other than H's, can be a quarter or more too low. The film is taken to be this form of the crystal, though it may grow in another, or be amorphous.", "method": "Plane-wave PAW DFT in our DFT code. rev-vdW-DF2 made the structures and vibrations, from starts that learned potentials proposed, and r²SCAN+rVV10, optB88-vdW and RPBE are single points on those structures. optB88-vdW is close kin to rev-vdW-DF2, so their agreement shows little, and RPBE has no dispersion, so it binds large fragments too weakly. A star marks what is adsorbed. Each fragment is alone in its cell on a clean face, where a film that grows is crowded and rough. Energies are electronic, with no zero-point energy unless they say so. The slab is Ta84N84, with its lowest 98 atoms held, in a cell of 1.96 nm² by 27.5 Å, with a dipole correction. Its k-mesh is 2×2 shifted for structures and 2×2 shifted for energies, which are extrapolated from a Gaussian smearing of 0.2 eV. Each energy had a search for lower electronic states. rev-vdW-DF2's also tested for a magnet, and the other methods have spin only where it found one. Wavenumbers are with the slab held still, so by the reduced mass the stretch of a bond to one of its atoms is too low, by up to about half where that atom is much the lighter. Reactants and products are each at their lowest found, and apart, from runs that aren't among those timed here. For a metal complex that any cycle doses, a whole silane, H2, O2, O3 and N2O, that is only among the forms in which it lands from the gas. Atoms count as bonded within 1.22 times the sum of their covalent radii plus 0.1 Å, and hollows of different stacking aren't told apart.", "search": "The learned potential PET-MAD began 18 scans and 40 guesses with the bonds half made, and refined the lowest, which it also tried at 24 other places. Another learned potential climbed from 32 copies of the lowest tops. DFT tried 2 of the lowest paths, and a lower one may exist. Moves between sites and conformers are taken to be faster than the step. One calculator jumped between all these structures, which is the likely cause of any warning on its trajectory's energy.", "known_errors": ["Against 15 barriers of small molecules on Ru, Rh, Ir and NiAl, derived from measurements (three are those of functionals that match molecular beams, one of them RPBE), the mean absolute error was 0.41 eV (46% of the mean size) in rev-vdW-DF2, 0.50 (55%) in r²SCAN+rVV10, 0.35 (39%) in optB88-vdW and 0.16 (18%) in RPBE. On average rev-vdW-DF2 put the 7 from the gas 0.56 eV (77%) too low, the 5 splittings on the surface 0.29 eV (31%) too low and the 3 recombinations 0.28 eV (22%) too high. In rev-vdW-DF2, 29 differences between them of over 0.2 eV (0.87 on average) were 58% off, and 86% had the right sign. So rev-vdW-DF2 missed our pass mark (0.2 eV and 25%, with differences under 50% off and 85% right in sign). RPBE met it. Trends between faces are barely tested. No measured case had a halogen, a precursor or a large ligand, or was on Mo or a silicide.", "In all 26 whole reactions that were checked against tabulated enthalpies (of metal halides, carbonyls and RuO₄), all four methods put the way from the gaseous precursor to the film too far uphill, by a mean 1.6 to 1.9 eV a molecule (47% to 57% of the mean size). Their spread doesn't show this error, and how it's shared among the steps is unknown.", "A random 162 steps were searched again on PET-MAD alone, about three times as hard and from another seed. In rev-vdW-DF2 its top was over 0.1 eV lower (about 14% of a typical barrier) in 24, and that much higher in 11. Only 10 of the lower ones were converged saddles that lead to the products, and those were at most 0.5 eV lower.", "As a test of the program alone, VASP made r²SCAN+rVV10 single points on the same structures for 1099 steps of smaller fragments without spin. Its barriers differed from our DFT code's by a mean 0.004 eV (0.6% of their mean size), and by at most 0.03."], "outcome": "The top is a saddle that was converged on DFT's forces, with a negative curvature along its mode. DFT relaxations from its two sides gave the structures before and after it. Those could stop at 0.05 eV/Å, so either may be a shelf and no true minimum.", "top_above_the_reactants_eV": {"rev-vdW-DF2": 0.2, "r²SCAN+rVV10": 0.21, "optB88-vdW": 0.19, "RPBE": 0.05, "range": "0.16 eV, 98% of their mean size (0.02 eV without RPBE)"}, "reaction_energy_eV": {"rev-vdW-DF2": -1.29, "r²SCAN+rVV10": -1.34, "optB88-vdW": -1.26, "RPBE": -1.47, "range": "0.21 eV, 16% of their mean size (0.08 eV without RPBE)", "signs": "agree"}, "rates": {"about": "By transition-state theory, at kT/h over the highest in free energy of the top and the two sides, with no tunnelling, diffusion or count of equivalent paths. Where two fragments meet, a constant is per site, and is to be multiplied by both coverages. The adsorbate's atoms vibrate harmonically on a rigid slab, with imaginary modes and those under 50 cm⁻¹ raised to that, which understates the entropy of what is loosely bound.", "°C": [200, 300, 400], "forward": {"rev-vdW-DF2_zero_point_change_to_the_top_eV": -0.07, "rev-vdW-DF2_prefactor_over_the_top_at_300_°C_per_s": "4.5e+13", "log10_rate_constant_per_s": {"rev-vdW-DF2": [12.2, 12.6, 12.8], "r²SCAN+rVV10": [12.1, 12.4, 12.7], "optB88-vdW": [12.3, 12.6, 12.9], "RPBE": [13.0, 13.1, 13.1], "range": [0.9, 0.7, 0.4], "range_without_RPBE": [0.2, 0.2, 0.2]}}, "backward": {"rev-vdW-DF2_zero_point_change_to_the_top_eV": -0.05, "rev-vdW-DF2_prefactor_over_the_top_at_300_°C_per_s": "3.0e+12", "log10_rate_constant_per_s": {"rev-vdW-DF2": [-2.9, -0.2, 1.8], "r²SCAN+rVV10": [-3.5, -0.7, 1.3], "optB88-vdW": [-2.5, 0.2, 2.0], "RPBE": [-4.0, -1.2, 0.8], "range": [1.5, 1.4, 1.2], "range_without_RPBE": [1.0, 0.9, 0.7]}}}, "in_rev-vdW-DF2": {"apart": {"Ta(CH3O)5(NH3)*": "Ta to 1 N and 4 Ta; O to 1 Ta (×3)", "Ta(CH3O)5*": "Ta to 1 N and 4 Ta; O to 1 Ta (×3)", "NH3*": "N to 1 Ta"}, "along_the_path": {"before": {"eV_against_the_top_on_the_structures_mesh": -0.18, "parting_Ta1–N27_Å": 2.36, "bonded": "Ta to 1 N and 4 Ta; O to 1 Ta (×3)"}, "top": {"eV_against_the_top_on_the_structures_mesh": 0.0, "parting_Ta1–N27_Å": 3.08, "bonded": "Ta to 1 N and 4 Ta; O to 1 Ta (×3)"}, "after": {"eV_against_the_top_on_the_structures_mesh": -0.78, "parting_Ta1–N27_Å": 4.02, "bonded": "Ta to 1 N and 4 Ta; O to 1 Ta (×3); N to 1 Ta"}}, "at_the_top": {"bonds_to_the_slab_Å": {"Ta1–N(s)": [2.19], "Ta1–Ta(s)": [2.95, 3.12, 3.45, 3.52], "O16–Ta(s)": [2.04], "O21–Ta(s)": [2.08], "O26–Ta(s)": [2.07]}, "own_bonds_Å": {"Ta1–O6": 1.97, "C2–O6": 1.4, "Ta1–O11": 1.94, "C7–O11": 1.38, "Ta1–O16": 2.26, "C12–O16": 1.43, "Ta1–O21": 2.23, "C17–O21": 1.44, "Ta1–O26": 2.14, "C22–O26": 1.44}, "bader_charge_e": -0.6, "bader_charges_e": {"Ta1": 2.4, "C2": 0.55, "O6": -1.12, "C7": 0.56, "O11": -1.13, "C12": 0.48, "O16": -1.16, "C17": 0.46, "O21": -1.15, "C22": 0.46, "O26": -1.16, "N27": -1.0}, "work_function_eV": {"clean": 4.27, "with_it": 3.6}, "d_band_centre_of_the_bonded_atoms_when_clean_eV": 0.9, "largest_move_of_a_slab_atom_Å": 0.2, "wavenumbers_cm-1": "95i 57 69 72 80 88 104 112 116 124 129 137 145 147 159 161 169 180 190 198 208 213 234 251 260 265 275 280 297 324 332 342 345 376 432 445 464 472 508 958 995 1004 1057 1078 1086 1117 1123 1125 1130 1131 1134 1138 1141 1150 1152 1372 1398 1403 1406 1409 1414 1419 1423 1426 1434 1439 1439 1442 1448 1450 1597 1608 2568 2879 2886 2925 2927 2929 2929 2944 2947 2996 3003 3009 3020 3021 3047 3332 3446 3468", "structure_Å": "Ta1 0.00 0.00 1.55; C2 -0.02 0.39 4.63; H3 0.85 -0.10 5.11; H4 -0.86 0.38 5.35; H5 0.25 1.44 4.43; O6 -0.39 -0.28 3.46; C7 1.89 2.47 2.19; H8 1.67 3.55 2.07; H9 2.67 2.15 1.43; H10 2.37 2.32 3.17; O11 0.74 1.72 2.07; C12 -2.35 1.98 2.66; H13 -2.43 1.33 3.54; H14 -3.32 2.44 2.43; H15 -1.61 2.78 2.85; O16 -1.92 1.20 1.53; C17 -2.74 -1.52 2.38; H18 -3.10 -2.56 2.36; H19 -2.24 -1.31 3.34; H20 -3.59 -0.85 2.24; O21 -1.78 -1.33 1.32; C22 0.28 -3.08 2.35; H23 0.03 -2.68 3.34; H24 1.09 -3.83 2.42; H25 -0.60 -3.55 1.89; O26 0.76 -2.00 1.54; N27 2.68 -0.56 2.96; H28 2.45 -1.24 3.69; H29 3.47 0.00 3.31; H30 3.03 -1.11 2.16; Ta(s) 0.29 0.70 -1.30; Ta(s) -2.10 -1.70 -0.70; Ta(s) 1.19 -2.05 -0.49; Ta(s) -2.29 1.67 -0.41; N(s) 1.64 -0.08 0.10"}}, "notes": ["Whatever has over nine atoms other than H is in a wider cell than the rest. Each energy is taken against its own cell's clean slab."], "run_times": ["a search for a fragment's poses with the learned potential PET-MAD (198 atoms): 3,952 s on 16 vCPUs (Intel Xeon).", "a search for a step's saddles with the learned potential PET-MAD (198 atoms): 2,963 s on 16 vCPUs (Intel Xeon).", "rev-vdW-DF2 search for a saddle and its ends in our DFT code, with the learned potential PET-MAD choosing the steps (198 atoms): 7,378 s on 16 vCPUs (Intel Xeon).", "rev-vdW-DF2 relaxation of a slab in our DFT code (168 atoms): 202 s on 16 vCPUs (Intel Xeon).", "a run of our DFT code that needed more memory, 2 runs (168 to 198 atoms): 312 to 455 s each on 16 vCPUs (AMD EPYC).", "rev-vdW-DF2 single point on a slab in our DFT code, with a search for lower electronic states, 2 runs (168 to 198 atoms): 890 to 1,033 s each on 32 vCPUs (AMD EPYC).", "r²SCAN+rVV10 single point on a slab in our DFT code, with a search for lower electronic states, 2 runs (168 to 198 atoms): 799 to 1,000 s each on 16 vCPUs (Intel Xeon).", "optB88-vdW single point on a slab in our DFT code, with a search for lower electronic states, 2 runs (168 to 198 atoms): 496 to 544 s each on 16 vCPUs (Intel Xeon).", "RPBE single point on a slab in our DFT code, with a search for lower electronic states, 2 runs (168 to 198 atoms): 254 to 431 s each on 16 vCPUs (Intel Xeon).", "rev-vdW-DF2 single point on a slab in our DFT code, with a search for lower electronic states (168 atoms): 192 s on 16 vCPUs (AMD EPYC).", "searches for saddles and their ends with a learned potential, and not DFT (198 atoms): 70 s on one shared H100.", "rev-vdW-DF2 force constants of an adsorbate by finite differences in our DFT code, 5 runs (198 atoms): 4,510 to 6,375 s each on 16 vCPUs (AMD EPYC, Intel Xeon)."]}